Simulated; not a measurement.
{"formula": "Zr2N", "space_group": "P-3m1", "property": "Bader charges", "method": {"name": "r²SCAN, with Bader's analysis of the density", "program": "our DFT code", "known_error": "In our tests on over 100 crystals, our DFT code's and VASP's mean charges of an element differed by 0.01 e in the median, and by about 0.3 e at most, in perchlorates, where our DFT code's match a calculation with all the electrons."}, "notes": ["A Bader charge is not an oxidation state: in a salt it's usually smaller, and in an alloy it also counts how the atoms share the space.", "Our own script averages the atoms' charges, and gives any maximum of the density on a bond between two like atoms of a non-metal or metalloid to those atoms.", "Electrons between the atoms, as in an electride, count as an atom's unless the density has a maximum there."], "caution": "The crystal's structure or ground state is in some doubt; see the notes after the results.", "values": {"mean_charges_e": {"Zr": 1.07, "N": -1.95}, "mean_basin_volumes_Å3": {"Zr": 17.7, "N": 12.5}, "electrons_outside_the_atoms_per_formula_unit": 0.19}, "structure": {"cell": {"a": 3.28, "c": 5.266}, "sites": [["Zr", "2d", "1/3", "2/3", 0.2412], ["N", "1a", 0, 0, 0]], "relaxed_in": "r²SCAN", "starting_structure": "a calculated one from the Alexandria database"}, "ground_state": {"method": "r²SCAN", "program": "our DFT code", "energy_above_hull_meV_per_atom": 38, "magnetic_order": "ferromagnetic", "kind_of_order_is_decided_in_this_method": false}, "notes_on_the_results": {"notes": ["The density has maxima away from the nuclei, whose 0.19 electrons per formula unit belong to no atom.", "The basins leave out 2% of the cell, where the density is under 0.001 electrons per bohr³ or belongs to no atom.", "The remaining notes are on the crystal's structure and ground state.", "The crystal lies 38 meV per atom above another structure of this formula, one from the Materials Project in space group P4_2/mnm.", "The magnetic order is undecided, since a rougher run with opposed spins, which are slight within the atomic spheres, ended near or below parallel spins and wasn't followed up. DFT often gives a metal weak moments that the real one lacks, so this one's may not be real."]}, "run_times": {"this_property": ["Our DFT code, r²SCAN single point with Bader charges (3 atoms, 5,200 k-points, spin-polarised): 83 s on 4 vCPUs (AMD EPYC)."]}}